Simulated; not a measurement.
{"material": "amorphous SiO₂/largely crystalline HfO₂ with an oxide layer of 75% Te and 25% La", "family": "dipole layers between amorphous silica and largely crystalline hafnia", "design": {"dopant": "Te", "codopant": "La", "share": 25}, "added_cations_1e14_per_cm2": {"La": 1.81, "Te": 5.44}, "method": "Learned potentials made this structure. NEP89 quenched the two films, and PET-MAD relaxed them, and then, with every mass set to 25 u, melted the middle of the stack at 5000 K, held it at 3200 K for 4.5 ps, cooled it to 1400 K in 9 ps and then to 100 K, and relaxed it. r²SCAN at 500 eV (PAW, Γ point, dipole correction) then relaxed it for up to 12 steps, towards 0.12 eV/Å. Atoms tagged 0 stayed where the potentials put them, and those tagged 2 moved as one body. The undoped stacks' and crystalline oxides' values were calculated beforehand in the DFT code, with the same PAW files. A threshold shift is the vacuum step of a blank, which is the same stack with a layer of HfO₂, less this stack's.", "check_against_measurements": "This method missed its check: for six elements, differences between mean shifts were 0.32 V off, where 0.25 was allowed and predicting no change gives 0.44. That supports a large change's direction, and not its size. The other quantities are unchecked. No measured shift was compared for Te.", "limits": "There is no silicon channel, gate metal or fixed charge, and the layer was put at the interface by hand. The potentials have no explicit long-range electrostatics. PET-MAD's energies favour large dipoles more than r²SCAN's do, so it probably exaggerates differences between layers. The slab's free faces can set its gap. The melt's height is fixed by an assumed volume for each oxide, which the added thickness mostly repeats.", "note": "This is one small glass. Its step scatters from glass to glass by 0.6 to 1.2 V, depending on the layer, so only the mean of many is a prediction. A state's shares are as the DFT code divides it among the atoms, and another division would give other shares.", "zero_of_the_shifts": "The blank only adds HfO₂ to HfO₂, which should shift nothing, yet its vacuum step lies 0.26 ± 0.05 V from that of the stack with no layer, for an unknown cause. So the zero of these shifts is unsure by about that much, and those from the blank were mostly more negative than the measured ones.", "threshold_shift_of_all_cells_V": {"mean": -0.716, "standard_error": 0.081, "cells": 128, "mean_from_the_stack_with_no_layer": -0.451}, "r2SCAN": {"vacuum_step_hafnia_less_silica_eV": -1.399, "slab_gap_eV": 3.637, "highest_filled_state_shares": {"O": 0.79, "Si": 0.0, "Hf": 0.03, "La": 0.0, "Te": 0.18}, "lowest_empty_state_shares": {"O": 0.46, "Si": 0.01, "Hf": 0.01, "La": 0.04, "Te": 0.48}, "threshold_shift_V": -0.431, "largest_force_left_eV_per_angstrom": 0.082, "dopants": {"La": {"effective_coordination_number": 4.64, "oxygen_bond_angstrom": 2.387, "share_of_its_oxygens_on_Si": 0.5, "share_of_its_oxygens_on_Hf": 0.1}, "Te": {"effective_coordination_number": 3.27, "oxygen_bond_angstrom": 1.934, "share_of_its_oxygens_on_Si": 0.3, "share_of_its_oxygens_on_Hf": 0.4}}, "Si_O_Si_bridges": 41, "oxygens_on_one_Si": 14, "O_O_bonds": 0}, "structure_from_the_learned_potentials": {"cell_angstrom": [10.5, 10.5, 30.0], "elements": "O O Si O O Si O O O O Si Si O Si O O Si Si Si O Si O O O Si Si O O O O Si Si O O O O Si O O O O O Si O Si Si O Si O O O O Si O O O O O O O O Si O Si Si Si O O Si O O O O O Hf O O O O O O Hf Hf Hf Hf O Hf Hf O O O O O O O Hf O Hf O O O O O O Hf O Hf Hf O O Hf O Hf O O O O O Hf Hf Hf O O Hf O O O Hf O O O Hf Hf O O Hf O O O O Hf Hf O O La Te O O O O O Te O Te O Te Te O La O O O O Te O O O", "tags": "10011100110111100111001010010100011010000001010000110001011001111111010121122121211112211111222221211221122211222122111111112222111221221211222211111111111111111111111", "positions_angstrom": [[0.31, 6.006, 10.909], [4.109, 6.675, 7.457], [1.584, 4.051, 7.98], [6.176, 10.302, 14.571], [5.109, 6.357, 11.096], [1.848, 5.521, 10.589], [2.352, 7.379, 5.704], [8.678, 5.124, 7.597], [2.93, 1.337, 10.408], [8.818, 3.371, 9.682], [1.629, 8.667, 6.424], [5.3, 7.396, 12.315], [6.678, 7.024, 13.128], [2.055, 8.313, 9.58], [6.824, 0.738, 12.116], [1.655, 8.47, 8.051], [7.398, 9.168, 8.513], [2.905, 7.46, 17.664], [6.481, 1.127, 13.705], [3.352, 10.014, 12.702], [3.836, 0.393, 6.282], [2.869, 3.189, 7.512], [0.161, 5.811, 16.929], [0.127, 3.354, 7.816], [2.538, 6.363, 13.25], [7.943, 5.652, 6.233], [7.91, 9.407, 5.413], [0.774, 8.599, 10.593], [6.96, 10.434, 7.593], [2.566, 6.821, 9.915], [5.672, 6.67, 7.877], [6.789, 10.482, 5.972], [5.194, 10.15, 5.732], [3.249, 9.365, 9.783], [5.631, 8.871, 11.747], [5.534, 3.272, 6.638], [0.216, 7.462, 11.65], [0.074, 8.82, 5.936], [6.182, 8.06, 8.573], [6.534, 6.389, 6.546], [7.602, 4.289, 5.361], [2.514, 9.981, 6.03], [3.943, 3.288, 6.283], [5.352, 0.384, 10.031], [9.007, 8.393, 6.139], [6.343, 10.113, 11.024], [3.984, 0.674, 7.888], [2.973, 6.073, 6.451], [8.116, 2.613, 7.264], [3.692, 1.853, 5.528], [10.128, 9.92, 16.58], [1.828, 4.284, 9.587], [9.042, 3.619, 8.112], [3.614, 4.779, 5.629], [7.008, 1.477, 5.328], [6.062, 3.796, 11.017], [8.846, 6.849, 5.586], [2.552, 5.259, 12.028], [8.635, 5.242, 13.333], [8.65, 8.45, 7.737], [5.913, 5.393, 8.845], [3.852, 0.344, 9.474], [7.839, 1.922, 14.103], [8.062, 6.476, 12.45], [3.678, 2.042, 14.595], [6.13, 5.283, 10.45], [3.964, 7.209, 13.222], [7.638, 5.796, 10.998], [7.038, 2.917, 6.098], [7.598, 9.648, 10.06], [1.665, 5.462, 7.202], [5.132, 2.072, 13.836], [0.553, 5.984, 24.666], [8.765, 2.189, 17.107], [2.691, 4.245, 20.474], [8.193, 7.726, 22.657], [5.472, 0.73, 22.852], [4.179, 4.273, 19.099], [8.237, 2.474, 24.611], [9.397, 9.466, 20.918], [0.547, 2.485, 24.671], [5.466, 9.466, 19.26], [2.696, 7.706, 20.594], [0.083, 5.958, 19.175], [5.512, 5.941, 19.465], [0.546, 9.487, 24.672], [6.945, 4.225, 24.238], [8.024, 7.706, 20.504], [6.862, 9.528, 20.736], [1.593, 7.532, 18.668], [6.525, 7.659, 19.027], [0.034, 4.196, 14.945], [8.193, 4.223, 22.653], [8.237, 9.471, 24.617], [5.472, 4.23, 22.849], [1.695, 7.736, 24.243], [0.222, 0.732, 22.855], [2.835, 0.792, 20.475], [2.943, 7.742, 22.656], [4.059, 2.527, 20.987], [0.956, 2.685, 16.895], [8.193, 0.722, 22.659], [5.472, 7.733, 22.85], [9.503, 4.186, 19.052], [5.378, 2.648, 19.2], [0.22, 7.735, 22.856], [4.357, 2.481, 23.138], [6.943, 7.726, 24.242], [5.888, 2.288, 17.222], [1.557, 0.622, 18.808], [1.693, 0.735, 24.246], [8.242, 5.97, 24.612], [9.608, 2.48, 23.14], [6.819, 2.396, 20.571], [5.796, 2.478, 24.666], [2.988, 9.487, 24.616], [2.925, 8.716, 16.665], [9.282, 2.499, 21.068], [8.082, 4.184, 20.535], [0.324, 2.596, 18.775], [1.921, 4.553, 16.302], [2.418, 2.006, 13.479], [7.042, 0.426, 18.747], [8.108, 0.768, 20.583], [2.944, 4.233, 22.652], [2.994, 5.985, 24.607], [2.991, 2.488, 24.614], [9.61, 5.979, 23.14], [6.68, 4.365, 18.982], [3.152, 5.998, 17.109], [1.57, 9.454, 20.668], [9.606, 9.482, 23.143], [6.942, 0.725, 24.243], [4.1, 9.398, 20.92], [5.8, 5.979, 24.663], [4.36, 5.982, 23.134], [5.457, 9.635, 17.107], [0.222, 4.23, 22.855], [9.372, 5.928, 20.976], [4.375, 0.784, 19.158], [1.698, 4.233, 24.241], [4.356, 9.482, 23.141], [5.795, 9.478, 24.669], [2.943, 0.739, 22.659], [8.071, 3.261, 11.719], [9.304, 5.518, 15.526], [9.629, 0.84, 19.195], [0.18, 10.075, 13.994], [4.099, 6.064, 20.978], [1.546, 4.394, 18.691], [9.179, 7.637, 12.125], [0.422, 8.761, 15.313], [6.857, 5.969, 20.914], [7.256, 1.045, 16.919], [1.299, 7.422, 12.879], [4.522, 9.466, 15.485], [2.093, 0.646, 12.091], [9.491, 7.388, 14.932], [10.156, 1.706, 15.256], [3.596, 0.645, 15.503], [2.222, 5.744, 14.664], [4.028, 7.723, 18.895], [1.587, 2.514, 20.442], [0.215, 9.705, 19.18], [1.539, 6.008, 20.711], [3.297, 3.277, 15.532], [9.308, 7.508, 18.985]]}, "structure_after_r2SCAN": {"cell_angstrom": [10.5, 10.5, 30.0], "elements": "O O Si O O Si O O O O Si Si O Si O O Si Si Si O Si O O O Si Si O O O O Si Si O O O O Si O O O O O Si O Si Si O Si O O O O Si O O O O O O O O Si O Si Si Si O O Si O O O O O Hf O O O O O O Hf Hf Hf Hf O Hf Hf O O O O O O O Hf O Hf O O O O O O Hf O Hf Hf O O Hf O Hf O O O O O Hf Hf Hf O O Hf O O O Hf O O O Hf Hf O O Hf O O O O Hf Hf O O La Te O O O O O Te O Te O Te Te O La O O O O Te O O O", "tags": "10011100110111100111001010010100011010000001010000110001011001111111010121122121211112211111222221211221122211222122111111112222111221221211222211111111111111111111111", "positions_angstrom": [[0.377, 6.091, 10.878], [4.109, 6.675, 7.457], [1.584, 4.051, 7.98], [6.43, 10.464, 14.472], [5.219, 6.576, 11.007], [1.899, 5.563, 10.55], [2.352, 7.379, 5.704], [8.678, 5.124, 7.597], [2.92, 1.313, 10.372], [8.842, 3.397, 9.681], [1.629, 8.667, 6.424], [5.382, 7.577, 12.254], [6.778, 7.23, 13.048], [2.161, 8.341, 9.548], [7.006, 0.872, 12.004], [1.655, 8.47, 8.051], [7.398, 9.168, 8.513], [3.328, 7.505, 17.476], [6.675, 1.272, 13.577], [3.177, 9.985, 12.62], [3.836, 0.393, 6.282], [2.869, 3.189, 7.512], [0.509, 5.878, 16.772], [0.127, 3.354, 7.816], [2.662, 6.444, 13.167], [7.943, 5.652, 6.233], [7.91, 9.407, 5.413], [0.91, 8.687, 10.573], [6.96, 10.434, 7.593], [2.632, 6.835, 9.859], [5.672, 6.67, 7.877], [6.789, 10.482, 5.972], [5.194, 10.15, 5.732], [3.396, 9.341, 9.725], [5.635, 9.098, 11.783], [5.534, 3.272, 6.638], [0.312, 7.556, 11.6], [0.074, 8.82, 5.936], [6.182, 8.06, 8.573], [6.534, 6.389, 6.546], [7.602, 4.289, 5.361], [2.514, 9.981, 6.03], [3.943, 3.288, 6.283], [5.402, 0.518, 10.01], [9.007, 8.393, 6.139], [6.416, 10.25, 10.978], [3.984, 0.674, 7.888], [2.973, 6.073, 6.451], [8.116, 2.613, 7.264], [3.692, 1.853, 5.528], [10.466, 10.097, 16.308], [1.828, 4.298, 9.586], [9.042, 3.619, 8.112], [3.614, 4.779, 5.629], [7.008, 1.477, 5.328], [6.144, 3.993, 11.133], [8.846, 6.849, 5.586], [2.638, 5.316, 11.974], [8.755, 5.478, 13.293], [8.65, 8.45, 7.737], [5.913, 5.393, 8.845], [3.901, 0.363, 9.468], [8.014, 2.1, 13.969], [8.155, 6.671, 12.377], [3.877, 2.099, 14.469], [6.204, 5.423, 10.447], [4.055, 7.317, 13.147], [7.726, 5.974, 10.934], [7.038, 2.917, 6.098], [7.624, 9.659, 10.043], [1.665, 5.462, 7.202], [5.285, 2.143, 13.644], [1.028, 6.042, 24.438], [9.073, 2.244, 16.903], [3.16, 4.32, 20.273], [8.669, 7.783, 22.429], [5.948, 0.788, 22.624], [4.622, 4.329, 18.869], [8.713, 2.531, 24.384], [9.875, 9.532, 20.675], [1.023, 2.542, 24.443], [5.905, 9.516, 19.056], [3.144, 7.757, 20.387], [0.514, 6.028, 19.0], [5.963, 5.998, 19.232], [1.021, 9.544, 24.444], [7.421, 4.282, 24.011], [8.46, 7.762, 20.284], [7.316, 9.576, 20.544], [2.031, 7.538, 18.489], [6.967, 7.718, 18.81], [0.206, 4.324, 14.738], [8.669, 4.28, 22.426], [8.713, 9.528, 24.39], [5.948, 4.288, 22.621], [2.171, 7.793, 24.015], [0.698, 0.79, 22.627], [3.298, 0.859, 20.268], [3.418, 7.799, 22.428], [4.532, 2.593, 20.763], [1.253, 2.795, 16.736], [8.668, 0.779, 22.431], [5.948, 7.791, 22.623], [9.927, 4.258, 18.839], [5.823, 2.71, 18.956], [0.696, 7.792, 22.628], [4.833, 2.538, 22.91], [7.419, 7.783, 24.014], [6.289, 2.26, 17.001], [1.994, 0.727, 18.631], [2.169, 0.792, 24.018], [8.718, 6.027, 24.384], [10.084, 2.537, 22.912], [7.282, 2.44, 20.314], [6.272, 2.536, 24.438], [3.464, 9.544, 24.388], [3.282, 8.778, 16.502], [9.758, 2.555, 20.815], [8.519, 4.236, 20.307], [0.744, 2.668, 18.656], [2.268, 4.639, 16.209], [2.543, 2.045, 13.445], [7.486, 0.422, 18.527], [8.546, 0.81, 20.351], [3.419, 4.29, 22.425], [3.469, 6.043, 24.379], [3.466, 2.546, 24.387], [10.086, 6.036, 22.912], [7.123, 4.42, 18.75], [3.592, 6.049, 16.918], [2.022, 9.514, 20.439], [10.082, 9.539, 22.916], [7.418, 0.783, 24.015], [4.555, 9.451, 20.709], [6.275, 6.036, 24.435], [4.836, 6.039, 22.906], [5.795, 9.671, 16.923], [0.698, 4.287, 22.627], [9.822, 5.98, 20.77], [4.823, 0.837, 18.964], [2.174, 4.29, 24.013], [4.832, 9.54, 22.914], [6.271, 9.536, 24.442], [3.419, 0.797, 22.432], [8.195, 3.473, 11.764], [9.592, 5.675, 15.427], [10.064, 0.891, 18.961], [0.331, 10.212, 13.716], [4.565, 6.123, 20.752], [1.98, 4.466, 18.504], [9.284, 7.812, 12.053], [0.72, 8.94, 15.047], [7.305, 6.016, 20.682], [7.655, 1.025, 16.7], [1.387, 7.471, 12.836], [4.811, 9.551, 15.336], [2.033, 0.729, 12.051], [9.791, 7.561, 14.89], [10.453, 1.889, 15.066], [3.851, 0.706, 15.377], [2.401, 5.84, 14.593], [4.464, 7.782, 18.685], [2.054, 2.599, 20.273], [0.675, 9.792, 18.96], [1.992, 6.062, 20.546], [3.595, 3.364, 15.396], [9.738, 7.557, 18.782]]}, "run_times": ["melt and quench of 2 cells with the learned potential PET-MAD, 64 runs (167 atoms): 2,096 to 5,328 s each on 4 vCPUs (AMD EPYC, Intel Xeon).", "r²SCAN relaxation, 128 runs (167 atoms): 142 to 1,165 s each on 16 vCPUs (AMD EPYC, Intel Xeon).", "HSE06 single point, 4 runs (167 atoms): 651 to 1,505 s each on 16 vCPUs (AMD EPYC, Intel Xeon)."]}